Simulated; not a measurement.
{"series": "Ions by the loss of Br from HfClBrₙ, in the gas", "what_changes": "the number of Br ligands, n", "about": "These values are gathered from the members' own records, and the series may have further members that aren't given here. A pair of members is compared in the methods that have both. The methods disagree on it if two put it in opposite orders, each by more than any stated margin, and it's otherwise too close to tell if one is within that margin. Signs are counted likewise. A percentage is null where the mean size is within the margin. Agreement between methods doesn't show that they're right.", "quantities": [{"quantity": "the threshold at 0 K of dissociative attachment, with the electron on what is lost, in eV", "methods_and_checks": ["A threshold is the least energy that an electron has to bring for the parts at rest, with no barrier or resonance calculated, and a negative one means that the step gives out energy. Single points in PySCF, in a triple-zeta basis with diffuse functions (quadruple zeta for CCSD(T)), on ωB97X-D3(BJ) structures, with a shared spin–orbit shift and, unless the value is vertical, zero-point energy. A member may never have been made. Each ion has the lowest form that any start reached. Other isomers weren't searched for, and may lie lower. Thresholds of attachment aren't checked against measurements."], "members": [{"member": "e⁻ + HfClBr → HfCl + Br⁻", "note": "In ωB97M-V, HfClBr is a mixture of spins (⟨S²⟩ is 0.17, against 0.00 for a pure singlet), and no energy is corrected for that. In the reference determinant of B2GP-PLYP-D3(BJ), HfCl is a mixture of spins (⟨S²⟩ is 0.90, against 0.75 for a pure doublet), which makes B2GP-PLYP-D3(BJ) less sure.", "ωB97M-V": 1.26, "PBE0-D3(BJ)": 1.32, "r²SCAN-D4": 1.41, "B2GP-PLYP-D3(BJ)": 1.37, "CCSD(T)": 1.2}, {"member": "e⁻ + HfClBr2 → HfClBr + Br⁻", "note": "In ωB97M-V, HfClBr is a mixture of spins (⟨S²⟩ is 0.17, against 0.00 for a pure singlet), and no energy is corrected for that.", "ωB97M-V": 1.04, "PBE0-D3(BJ)": 1.3, "r²SCAN-D4": 1.42, "B2GP-PLYP-D3(BJ)": 1.33, "CCSD(T)": 1.15}, {"member": "e⁻ + HfClBr3 → HfClBr2 + Br⁻", "ωB97M-V": 1.21, "PBE0-D3(BJ)": 1.25, "r²SCAN-D4": 1.24, "B2GP-PLYP-D3(BJ)": 1.39, "CCSD(T)": 1.24}], "agreement": {"margin": 0.05, "all methods": {"on_each_member's_sign": {"agree": 3, "disagree": 0}, "on_each_pair's_order": {"agree": 0, "disagree": 1, "too_close_to_tell": 2}}, "PBE0-D3(BJ) against ωB97M-V": {"on_each_member's_sign": {"agree": 3, "disagree": 0}, "on_each_pair's_order": {"agree": 0, "disagree": 0, "too_close_to_tell": 3}, "mean_difference": 0.12, "mean_absolute_difference_as_percent_of_the_mean_size": 10.3, "mean_absolute_difference_in_changes_between_members_as_percent_of_their_mean_size": 100.0}, "r²SCAN-D4 against ωB97M-V": {"on_each_member's_sign": {"agree": 3, "disagree": 0}, "on_each_pair's_order": {"agree": 0, "disagree": 1, "too_close_to_tell": 2}, "mean_difference": 0.187, "mean_absolute_difference_as_percent_of_the_mean_size": 16.0, "mean_absolute_difference_in_changes_between_members_as_percent_of_their_mean_size": 159.1}, "B2GP-PLYP-D3(BJ) against ωB97M-V": {"on_each_member's_sign": {"agree": 3, "disagree": 0}, "on_each_pair's_order": {"agree": 1, "disagree": 0, "too_close_to_tell": 2}, "mean_difference": 0.193, "mean_absolute_difference_as_percent_of_the_mean_size": 16.5, "mean_absolute_difference_in_changes_between_members_as_percent_of_their_mean_size": 81.8}, "CCSD(T) against ωB97M-V": {"on_each_member's_sign": {"agree": 3, "disagree": 0}, "on_each_pair's_order": {"agree": 1, "disagree": 0, "too_close_to_tell": 2}, "mean_difference": 0.0267, "mean_absolute_difference_as_percent_of_the_mean_size": 5.7, "mean_absolute_difference_in_changes_between_members_as_percent_of_their_mean_size": 77.3}}}, {"quantity": "the threshold at 0 K of dissociative ionisation, in eV", "methods_and_checks": ["A threshold is the least energy that an electron has to bring for the parts at rest, with no barrier or resonance calculated, and a negative one means that the step gives out energy. Single points in PySCF, in a triple-zeta basis with diffuse functions (quadruple zeta for CCSD(T)), on ωB97X-D3(BJ) structures, with a shared spin–orbit shift and, unless the value is vertical, zero-point energy. A member may never have been made. Each ion has the lowest form that any start reached. Other isomers weren't searched for, and may lie lower. The check that follows covers only the members that are marked as within it. On 16 measured thresholds of dissociative ionisation (of halomethanes, three hydrides and three carbonyls), ωB97M-V is off by a mean of 0.25 eV (2.1%), which passes the limit of 3% that was set beforehand, as do its trends."], "members": [{"member": "e⁻ + HfClBr → HfCl⁺ + Br + 2 e⁻", "note": "In ωB97M-V, HfClBr is a mixture of spins (⟨S²⟩ is 0.17, against 0.00 for a pure singlet), and no energy is corrected for that. In ωB97M-V, HfCl⁺ is a mixture of spins (⟨S²⟩ is 0.39, against 0.00 for a pure singlet), and no energy is corrected for that.", "ωB97M-V": 11.47, "PBE0-D3(BJ)": 11.51, "r²SCAN-D4": 11.57, "B2GP-PLYP-D3(BJ)": 11.57, "CCSD(T)": 11.53}, {"member": "e⁻ + HfClBr2 → HfClBr⁺ + Br + 2 e⁻", "ωB97M-V": 11.89, "PBE0-D3(BJ)": 11.91, "r²SCAN-D4": 12.03, "B2GP-PLYP-D3(BJ)": 11.95, "CCSD(T)": 11.97}, {"member": "e⁻ + HfClBr3 → HfClBr2⁺ + Br + 2 e⁻", "ωB97M-V": 12.1, "PBE0-D3(BJ)": 12.12, "r²SCAN-D4": 12.21, "B2GP-PLYP-D3(BJ)": 12.21, "CCSD(T)": 12.17}], "agreement": {"margin": 0.05, "all methods": {"on_each_member's_sign": {"agree": 3, "disagree": 0}, "on_each_pair's_order": {"agree": 3, "disagree": 0}}, "PBE0-D3(BJ) against ωB97M-V": {"on_each_member's_sign": {"agree": 3, "disagree": 0}, "on_each_pair's_order": {"agree": 3, "disagree": 0}, "mean_difference": 0.0267, "mean_absolute_difference_as_percent_of_the_mean_size": 0.2, "mean_absolute_difference_in_changes_between_members_as_percent_of_their_mean_size": 3.2}, "r²SCAN-D4 against ωB97M-V": {"on_each_member's_sign": {"agree": 3, "disagree": 0}, "on_each_pair's_order": {"agree": 3, "disagree": 0}, "mean_difference": 0.117, "mean_absolute_difference_as_percent_of_the_mean_size": 1.0, "mean_absolute_difference_in_changes_between_members_as_percent_of_their_mean_size": 6.3}, "B2GP-PLYP-D3(BJ) against ωB97M-V": {"on_each_member's_sign": {"agree": 3, "disagree": 0}, "on_each_pair's_order": {"agree": 3, "disagree": 0}, "mean_difference": 0.09, "mean_absolute_difference_as_percent_of_the_mean_size": 0.8, "mean_absolute_difference_in_changes_between_members_as_percent_of_their_mean_size": 7.9}, "CCSD(T) against ωB97M-V": {"on_each_member's_sign": {"agree": 3, "disagree": 0}, "on_each_pair's_order": {"agree": 3, "disagree": 0}, "mean_difference": 0.07, "mean_absolute_difference_as_percent_of_the_mean_size": 0.6, "mean_absolute_difference_in_changes_between_members_as_percent_of_their_mean_size": 3.2}}}, {"quantity": "the threshold at 0 K of dissociative attachment, with the electron on what remains, in eV", "methods_and_checks": ["A threshold is the least energy that an electron has to bring for the parts at rest, with no barrier or resonance calculated, and a negative one means that the step gives out energy. Single points in PySCF, in a triple-zeta basis with diffuse functions (quadruple zeta for CCSD(T)), on ωB97X-D3(BJ) structures, with a shared spin–orbit shift and, unless the value is vertical, zero-point energy. A member may never have been made. Each ion has the lowest form that any start reached. Other isomers weren't searched for, and may lie lower. Thresholds of attachment aren't checked against measurements."], "members": [{"member": "e⁻ + HfClBr → HfCl⁻ + Br", "note": "In ωB97M-V, HfClBr is a mixture of spins (⟨S²⟩ is 0.17, against 0.00 for a pure singlet), and no energy is corrected for that.", "ωB97M-V": 4.16, "PBE0-D3(BJ)": 4.08, "r²SCAN-D4": 4.14, "B2GP-PLYP-D3(BJ)": 4.24, "CCSD(T)": 4.08}, {"member": "e⁻ + HfClBr2 → HfClBr⁻ + Br", "ωB97M-V": 2.97, "PBE0-D3(BJ)": 3.25, "r²SCAN-D4": 3.47, "B2GP-PLYP-D3(BJ)": 3.17, "CCSD(T)": 3.02}, {"member": "e⁻ + HfClBr3 → HfClBr2⁻ + Br", "ωB97M-V": 3.07, "PBE0-D3(BJ)": 3.29, "r²SCAN-D4": 3.44, "B2GP-PLYP-D3(BJ)": 3.27, "CCSD(T)": 3.02}], "agreement": {"margin": 0.05, "all methods": {"on_each_member's_sign": {"agree": 3, "disagree": 0}, "on_each_pair's_order": {"agree": 2, "disagree": 0, "too_close_to_tell": 1}}, "PBE0-D3(BJ) against ωB97M-V": {"on_each_member's_sign": {"agree": 3, "disagree": 0}, "on_each_pair's_order": {"agree": 2, "disagree": 0, "too_close_to_tell": 1}, "mean_difference": 0.14, "mean_absolute_difference_as_percent_of_the_mean_size": 5.7, "mean_absolute_difference_in_changes_between_members_as_percent_of_their_mean_size": 30.3}, "r²SCAN-D4 against ωB97M-V": {"on_each_member's_sign": {"agree": 3, "disagree": 0}, "on_each_pair's_order": {"agree": 2, "disagree": 0, "too_close_to_tell": 1}, "mean_difference": 0.283, "mean_absolute_difference_as_percent_of_the_mean_size": 8.7, "mean_absolute_difference_in_changes_between_members_as_percent_of_their_mean_size": 43.7}, "B2GP-PLYP-D3(BJ) against ωB97M-V": {"on_each_member's_sign": {"agree": 3, "disagree": 0}, "on_each_pair's_order": {"agree": 3, "disagree": 0}, "mean_difference": 0.16, "mean_absolute_difference_as_percent_of_the_mean_size": 4.7, "mean_absolute_difference_in_changes_between_members_as_percent_of_their_mean_size": 10.1}, "CCSD(T) against ωB97M-V": {"on_each_member's_sign": {"agree": 3, "disagree": 0}, "on_each_pair's_order": {"agree": 2, "disagree": 0, "too_close_to_tell": 1}, "mean_difference": -0.0267, "mean_absolute_difference_as_percent_of_the_mean_size": 1.8, "mean_absolute_difference_in_changes_between_members_as_percent_of_their_mean_size": 10.9}}}]}